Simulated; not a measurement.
{"formula": "Mn5CrO12", "space_group": "C2/m", "property": "a calculation that gave no result", "of": {"calculation": "magnetocrystalline anisotropy", "settings": {"functional": "r2SCAN", "self-consistent": false}}, "method": {"name": "magnetocrystalline anisotropy, for the crystal as relaxed in r²SCAN+U+rVV10 (U = 1.7 eV on Mn and 1 eV on Cr)", "program": "dft"}, "notes": ["The remaining notes are on the crystal's structure and ground state.", "In our tests on oxides, the gap in r²SCAN with a U missed measured ones by 0.5 eV on average, and was about as often too wide as too narrow.", "r²SCAN+U+rVV10 can choose the wrong magnetic order, or give one to a crystal that really has none."], "structure": {"cell": {"a": 4.967, "b": 8.604, "c": 8.951, "beta": 100.66}, "sites": [["Mn", "2a", 0, 0, 0], ["Mn", "4g", 0, 0.3333, 0], ["Mn", "4h", 0, 0.1667, 0.5], ["Cr", "2d", 0, 0.5, 0.5], ["O", "4i", 0.1293, 0, 0.3927], ["O", "4i", 0.2977, 0, 0.8927], ["O", "8j", 0.2025, 0.1666, 0.1073], ["O", "8j", 0.1317, 0.3325, 0.3927]], "relaxed_in": "r²SCAN+U+rVV10 (U = 1.7 eV on Mn and 1 eV on Cr)", "starting_structure": "a calculated one from the Alexandria database"}, "ground_state": {"method": "r²SCAN+U+rVV10", "program": "dft", "energy_above_hull_meV_per_atom": 104, "magnetic_order": "ferromagnetic"}, "notes_on_the_results": {"notes": ["The anisotropy is not settled, since the spins' response to spin–orbit coupling comes out unstable. An unstable response may be the method's fault, or the calculated collinear order may be no minimum."]}, "run_times": {"this_calculation": ["r²SCAN single point with force-theorem magnetic anisotropy, stopped by an error, 3 runs (18 atoms, 108 k-points, spin-polarised): 39 to 81 s each on 16 vCPUs (AMD EPYC), summing to 2.7 min."]}}